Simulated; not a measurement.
{"formula": "Zn4P6ON12", "space_group": "I-43m", "property": "relaxed structure and formation energy", "method": {"name": "r²SCAN", "program": "dft", "known_error": "On compounds other than oxides and halides in our tests, it missed measured formation enthalpies by 0.06 eV per atom and volumes by 1.6% on average. Its competing phases and elements may have used any of our builds. Put on one zero, their energies agreed within 0.13 meV per atom in nine of ten, but about one magnetic run in fifty ended in another state."}, "notes": ["A learned potential took the relaxation's first steps, and DFT finished it. No distortion of lower symmetry was looked for, except any that an order of spins or orbitals brings, so the crystal may be unstable against one.", "The hull is built from a list of measured and predicted phases of these elements, in the same method. Most of those were relaxed by a learned potential and then loosely by DFT, which in a few left the potential's cell as it was.", "The formation energy is relative to hcp Zn, black P (measured enthalpies usually start from red P or else from white P, which lies higher), O₂ molecules and N₂ molecules.", "Our list of phases has no other structure of this formula, so none was compared.", "The gap in r²SCAN is typically 20 to 30% too narrow, by our tests."], "values": {"formation_energy_eV_per_atom": -0.692, "energy_above_hull_meV_per_atom": 0, "cohesive_energy_eV_per_atom": 4.45, "band_gap_eV": 3.52, "gap_is_direct": false, "least_direct_gap_eV": 3.57, "density_g_per_cm3": 4.06, "volume_Å3_per_atom": 11.23, "magnetic_order": "none", "dimensions_of_bonding": 3, "is_polar": false, "nearest_neighbours_Å": {"P–N": 1.63, "Zn–N": 2.03, "Zn–O": 2.06}, "neighbours": {"Zn": "3 N at 2.03 Å and 1 O at 2.06 Å [ZnN₃O, with angles of 95 and 122°]", "P": "4 N at 1.63 Å", "O": "4 Zn at 2.06 Å", "N": "2 P at 1.63 Å (121° apart) and 1 Zn at 2.03 Å"}, "shortest_distances_of_other_pairs_Å": {"Zn–Zn": 3.37}, "lowest_mixture_of_other_formulas": [{"formula": "ZnP2N4", "space_group": "R-3", "share_of_atoms": 0.799, "formation_energy_eV_per_atom": -0.569, "structure_is_by_analogy": true}, {"formula": "Zn2PN3", "space_group": "Cmc2_1", "share_of_atoms": 0.13, "formation_energy_eV_per_atom": -0.546, "structure_is_from": "the Materials Project"}, {"formula": "Zn3(PO4)2", "space_group": "C2/c", "share_of_atoms": 0.071, "formation_energy_eV_per_atom": -2.133, "structure_is_from": "the Materials Project"}], "energy_above_that_mixture_meV_per_atom": -15}, "structure": {"cell": {"a": 8.023}, "sites": [["Zn", "8c", 0.1483, 0.1483, 0.1483], ["P", "12d", 0.25, 0.5, 0], ["O", "2a", 0, 0, 0], ["N", "24g", 0.1374, 0.1374, 0.4015]], "relaxed_in": "r²SCAN", "before_relaxation": {"source": "a calculated one from the Materials Project", "space_group": "I-43m", "cell": {"a": 8.099}, "sites": [["Zn", "8c", 0.1494, 0.1494, 0.1494], ["P", "12d", 0.25, 0.5, 0], ["O", "2a", 0, 0, 0], ["N", "24g", 0.138, 0.138, 0.4028]]}}, "notes_on_the_results": {"notes": ["Through its 1 O and 3 N, Zn shares corners with 3 Zn (Zn–O–Zn 109°) and 6 P. Through its 4 N, P shares corners with 4 Zn and 4 P (P–N–P 121°).", "The relaxed crystal is itself among the listed phases, one from the Materials Project, and the Materials Project or the COD lists a sample in its space group.", "No moments survive from a start with parallel spins.", "The band gap is indirect, from N to Γ. The least direct gap lies at P."]}, "run_times": {"relaxation_and_ground_state": ["r²SCAN single point, 2 runs (23 atoms): 20 s (32 k-points, spin-polarised) and 21 s (6×6×6 k-mesh) on 4 vCPUs (AMD EPYC).", "r²SCAN relaxation (23 atoms, 32 k-points, 5 steps): 14 s on 4 vCPUs (AMD EPYC).", "r²SCAN single point with band energies, 2 runs (23 atoms, 32 k-points): 15 s (bands at 19 k-points) and 20 s (bands at 18 k-points) on 4 vCPUs (AMD EPYC).", "Together these used 6.0 vCPU-minutes."]}}